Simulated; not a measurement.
{"series": "Responses to fields and strains: Al0.67Sc0.33N with 8 X on cation sites, in a cell of 48 formula units, stress-free", "what_changes": "the element X", "about": "These values are gathered from the members' own records, and the series may have further members that aren't given here. A pair of members is compared in the methods that have both. The methods disagree on it if two put it in opposite orders, each by more than any stated margin, and it's otherwise too close to tell if one is within that margin. Signs are counted likewise. A percentage is null where the mean size is within the margin. Agreement between methods doesn't show that they're right.", "quantities": [{"quantity": "the wurtzite phase's static permittivity along c", "methods_and_checks": ["DFT, for one domain at 0 K, from structures that the learned potential PET-MAD proposed. Each functional has its own relaxations. Against measurements, the static permittivity of stress-free cells in r²SCAN+rVV10 had errors of −35 to +15% (9 values) in AlN and its alloys."], "members": [{"member": "B", "r²SCAN+rVV10": 16.51, "r²SCAN": 16.55, "PBEsol": 18.04, "LDA": 17.72, "HSE06": 16.23}, {"member": "Y", "r²SCAN+rVV10": 15.77, "r²SCAN": 15.66, "PBEsol": 17.21, "LDA": 17.14, "HSE06": 15.62}, {"member": "La", "r²SCAN+rVV10": 16.73, "r²SCAN": 16.84, "PBEsol": 17.82, "LDA": 17.49, "HSE06": 16.27}, {"member": "Lu", "r²SCAN+rVV10": 15.43, "r²SCAN": 15.21, "PBEsol": 17.15, "LDA": 17.6, "HSE06": 15.18}, {"member": "Gd", "r²SCAN+rVV10": 15.4, "r²SCAN": 15.41, "PBEsol": 16.59, "LDA": 16.41, "HSE06": 15.2}, {"member": "In", "r²SCAN+rVV10": 13.19, "r²SCAN": 13.18, "PBEsol": 14.02, "LDA": 13.8, "HSE06": 12.86}, {"member": "Ga", "r²SCAN+rVV10": 13.05, "r²SCAN": 13.03, "PBEsol": 13.91, "LDA": 13.71, "HSE06": 12.8}], "agreement": {"margin": 0.05, "all methods": {"on_each_member's_sign": {"agree": 7, "disagree": 0}, "on_each_pair's_order": {"agree": 17, "disagree": 4}}, "r²SCAN against r²SCAN+rVV10": {"on_each_member's_sign": {"agree": 7, "disagree": 0}, "on_each_pair's_order": {"agree": 20, "disagree": 0, "too_close_to_tell": 1}, "mean_difference": -0.0286, "mean_absolute_difference_as_percent_of_the_mean_size": 0.5, "mean_absolute_difference_in_changes_between_members_as_percent_of_their_mean_size": 7.3}, "PBEsol against r²SCAN+rVV10": {"on_each_member's_sign": {"agree": 7, "disagree": 0}, "on_each_pair's_order": {"agree": 19, "disagree": 1, "too_close_to_tell": 1}, "mean_difference": 1.24, "mean_absolute_difference_as_percent_of_the_mean_size": 8.2, "mean_absolute_difference_in_changes_between_members_as_percent_of_their_mean_size": 24.2}, "LDA against r²SCAN+rVV10": {"on_each_member's_sign": {"agree": 7, "disagree": 0}, "on_each_pair's_order": {"agree": 17, "disagree": 3, "too_close_to_tell": 1}, "mean_difference": 1.11, "mean_absolute_difference_as_percent_of_the_mean_size": 7.3, "mean_absolute_difference_in_changes_between_members_as_percent_of_their_mean_size": 36.3}, "HSE06 against r²SCAN+rVV10": {"on_each_member's_sign": {"agree": 7, "disagree": 0}, "on_each_pair's_order": {"agree": 19, "disagree": 0, "too_close_to_tell": 2}, "mean_difference": -0.274, "mean_absolute_difference_as_percent_of_the_mean_size": 1.8, "mean_absolute_difference_in_changes_between_members_as_percent_of_their_mean_size": 6.8}}}, {"quantity": "the wurtzite phase's e33, in C/m²", "methods_and_checks": ["DFT, for one domain at 0 K, from structures that the learned potential PET-MAD proposed. Each functional has its own relaxations. Against measurements, the constants e of stress-free cells in r²SCAN+rVV10 had errors of −13 to +24% (14 values) in AlN and its alloys."], "members": [{"member": "B", "r²SCAN+rVV10": 2.5, "r²SCAN": 2.37, "PBEsol": 2.71, "LDA": 2.87, "HSE06": 2.49}, {"member": "Y", "r²SCAN+rVV10": 2.94, "r²SCAN": 2.81, "PBEsol": 3.2, "LDA": 3.37, "HSE06": 2.96}, {"member": "La", "r²SCAN+rVV10": 2.1, "r²SCAN": 2.02, "PBEsol": 2.26, "LDA": 2.35, "HSE06": 2.1}, {"member": "Lu", "r²SCAN+rVV10": 3.15, "r²SCAN": 2.99, "PBEsol": 3.48, "LDA": 3.78, "HSE06": 3.1}, {"member": "Gd", "r²SCAN+rVV10": 2.69, "r²SCAN": 2.6, "PBEsol": 2.9, "LDA": 3.05, "HSE06": 2.69}, {"member": "In", "r²SCAN+rVV10": 2.27, "r²SCAN": 2.16, "PBEsol": 2.31, "LDA": 2.46, "HSE06": 2.21}, {"member": "Ga", "r²SCAN+rVV10": 2.34, "r²SCAN": 2.23, "PBEsol": 2.42, "LDA": 2.59, "HSE06": 2.31}], "agreement": {"margin": 0.015, "all methods": {"on_each_member's_sign": {"agree": 7, "disagree": 0}, "on_each_pair's_order": {"agree": 21, "disagree": 0}}, "r²SCAN against r²SCAN+rVV10": {"on_each_member's_sign": {"agree": 7, "disagree": 0}, "on_each_pair's_order": {"agree": 21, "disagree": 0}, "mean_difference": -0.116, "mean_absolute_difference_as_percent_of_the_mean_size": 4.5, "mean_absolute_difference_in_changes_between_members_as_percent_of_their_mean_size": 7.0}, "PBEsol against r²SCAN+rVV10": {"on_each_member's_sign": {"agree": 7, "disagree": 0}, "on_each_pair's_order": {"agree": 21, "disagree": 0}, "mean_difference": 0.184, "mean_absolute_difference_as_percent_of_the_mean_size": 7.2, "mean_absolute_difference_in_changes_between_members_as_percent_of_their_mean_size": 26.4}, "LDA against r²SCAN+rVV10": {"on_each_member's_sign": {"agree": 7, "disagree": 0}, "on_each_pair's_order": {"agree": 21, "disagree": 0}, "mean_difference": 0.354, "mean_absolute_difference_as_percent_of_the_mean_size": 13.8, "mean_absolute_difference_in_changes_between_members_as_percent_of_their_mean_size": 37.2}, "HSE06 against r²SCAN+rVV10": {"on_each_member's_sign": {"agree": 7, "disagree": 0}, "on_each_pair's_order": {"agree": 21, "disagree": 0}, "mean_difference": -0.0186, "mean_absolute_difference_as_percent_of_the_mean_size": 0.9, "mean_absolute_difference_in_changes_between_members_as_percent_of_their_mean_size": 7.6}}}, {"quantity": "the wurtzite phase's d33 with its plane clamped, in pm/V", "methods_and_checks": ["DFT, for one domain at 0 K, from structures that the learned potential PET-MAD proposed. Each functional has its own relaxations. Against measurements, the constants d of stress-free cells in r²SCAN+rVV10 had errors of −22 to +28% (9 values) in AlN and its alloys."], "members": [{"member": "B", "r²SCAN+rVV10": 12.19, "r²SCAN": 11.47, "PBEsol": 14.79, "LDA": 15.34, "HSE06": 12.14}, {"member": "Y", "r²SCAN+rVV10": 17.5, "r²SCAN": 16.52, "PBEsol": 21.82, "LDA": 22.32, "HSE06": 17.94}, {"member": "La", "r²SCAN+rVV10": 10.58, "r²SCAN": 10.11, "PBEsol": 12.61, "LDA": 12.63, "HSE06": 10.58}, {"member": "Lu", "r²SCAN+rVV10": 20.18, "r²SCAN": 18.76, "PBEsol": 26.17, "LDA": 28.05, "HSE06": 19.87}, {"member": "Gd", "r²SCAN+rVV10": 15.04, "r²SCAN": 14.45, "PBEsol": 18.3, "LDA": 18.61, "HSE06": 15.22}, {"member": "In", "r²SCAN+rVV10": 10.98, "r²SCAN": 10.33, "PBEsol": 12.1, "LDA": 12.63, "HSE06": 10.59}, {"member": "Ga", "r²SCAN+rVV10": 10.79, "r²SCAN": 10.12, "PBEsol": 12.31, "LDA": 12.92, "HSE06": 10.64}], "agreement": {"margin": 0.05, "all methods": {"on_each_member's_sign": {"agree": 7, "disagree": 0}, "on_each_pair's_order": {"agree": 18, "disagree": 3}}, "r²SCAN against r²SCAN+rVV10": {"on_each_member's_sign": {"agree": 7, "disagree": 0}, "on_each_pair's_order": {"agree": 20, "disagree": 0, "too_close_to_tell": 1}, "mean_difference": -0.786, "mean_absolute_difference_as_percent_of_the_mean_size": 5.7, "mean_absolute_difference_in_changes_between_members_as_percent_of_their_mean_size": 8.0}, "PBEsol against r²SCAN+rVV10": {"on_each_member's_sign": {"agree": 7, "disagree": 0}, "on_each_pair's_order": {"agree": 18, "disagree": 3}, "mean_difference": 2.98, "mean_absolute_difference_as_percent_of_the_mean_size": 21.4, "mean_absolute_difference_in_changes_between_members_as_percent_of_their_mean_size": 46.3}, "LDA against r²SCAN+rVV10": {"on_each_member's_sign": {"agree": 7, "disagree": 0}, "on_each_pair's_order": {"agree": 19, "disagree": 1, "too_close_to_tell": 1}, "mean_difference": 3.61, "mean_absolute_difference_as_percent_of_the_mean_size": 26.0, "mean_absolute_difference_in_changes_between_members_as_percent_of_their_mean_size": 55.4}, "HSE06 against r²SCAN+rVV10": {"on_each_member's_sign": {"agree": 7, "disagree": 0}, "on_each_pair's_order": {"agree": 19, "disagree": 0, "too_close_to_tell": 2}, "mean_difference": -0.04, "mean_absolute_difference_as_percent_of_the_mean_size": 1.6, "mean_absolute_difference_in_changes_between_members_as_percent_of_their_mean_size": 7.8}}}, {"quantity": "the wurtzite phase's thickness coupling kt², in %", "methods_and_checks": ["DFT, for one domain at 0 K, from structures that the learned potential PET-MAD proposed. Each functional has its own relaxations. Against measurements, the coupling of stress-free cells in r²SCAN+rVV10 had errors of −4 to +94% (7 values) in AlN and its alloys."], "members": [{"member": "B", "r²SCAN+rVV10": 17.2, "r²SCAN": 15.7, "PBEsol": 20.0, "LDA": 21.9, "HSE06": 17.4}, {"member": "Y", "r²SCAN+rVV10": 26.9, "r²SCAN": 25.1, "PBEsol": 31.4, "LDA": 33.1, "HSE06": 27.7}, {"member": "La", "r²SCAN+rVV10": 13.0, "r²SCAN": 12.0, "PBEsol": 15.3, "LDA": 16.1, "HSE06": 13.4}, {"member": "Lu", "r²SCAN+rVV10": 31.8, "r²SCAN": 29.4, "PBEsol": 37.5, "LDA": 40.5, "HSE06": 31.4}, {"member": "Gd", "r²SCAN+rVV10": 22.9, "r²SCAN": 21.6, "PBEsol": 26.5, "LDA": 28.1, "HSE06": 23.3}, {"member": "In", "r²SCAN+rVV10": 17.6, "r²SCAN": 16.0, "PBEsol": 18.4, "LDA": 20.3, "HSE06": 17.1}, {"member": "Ga", "r²SCAN+rVV10": 17.9, "r²SCAN": 16.3, "PBEsol": 19.5, "LDA": 21.6, "HSE06": 17.8}], "agreement": {"margin": 0.15, "all methods": {"on_each_member's_sign": {"agree": 7, "disagree": 0}, "on_each_pair's_order": {"agree": 19, "disagree": 2}}, "r²SCAN against r²SCAN+rVV10": {"on_each_member's_sign": {"agree": 7, "disagree": 0}, "on_each_pair's_order": {"agree": 21, "disagree": 0}, "mean_difference": -1.6, "mean_absolute_difference_as_percent_of_the_mean_size": 7.6, "mean_absolute_difference_in_changes_between_members_as_percent_of_their_mean_size": 6.5}, "PBEsol against r²SCAN+rVV10": {"on_each_member's_sign": {"agree": 7, "disagree": 0}, "on_each_pair's_order": {"agree": 19, "disagree": 2}, "mean_difference": 3.04, "mean_absolute_difference_as_percent_of_the_mean_size": 14.5, "mean_absolute_difference_in_changes_between_members_as_percent_of_their_mean_size": 26.9}, "LDA against r²SCAN+rVV10": {"on_each_member's_sign": {"agree": 7, "disagree": 0}, "on_each_pair's_order": {"agree": 19, "disagree": 2}, "mean_difference": 4.9, "mean_absolute_difference_as_percent_of_the_mean_size": 23.3, "mean_absolute_difference_in_changes_between_members_as_percent_of_their_mean_size": 31.7}, "HSE06 against r²SCAN+rVV10": {"on_each_member's_sign": {"agree": 7, "disagree": 0}, "on_each_pair's_order": {"agree": 20, "disagree": 1}, "mean_difference": 0.114, "mean_absolute_difference_as_percent_of_the_mean_size": 1.9, "mean_absolute_difference_in_changes_between_members_as_percent_of_their_mean_size": 7.4}}}, {"quantity": "the wurtzite phase's C33, in GPa", "methods_and_checks": ["DFT, for one domain at 0 K, from structures that the learned potential PET-MAD proposed. Each functional has its own relaxations. Against measurements, the stiffness of stress-free cells in r²SCAN+rVV10 had errors of −16 to +14% (19 values) in AlN and its alloys."], "members": [{"member": "B", "r²SCAN+rVV10": 205.0, "r²SCAN": 207.0, "PBEsol": 183.0, "LDA": 187.0, "HSE06": 205.0}, {"member": "Y", "r²SCAN+rVV10": 168.0, "r²SCAN": 170.0, "PBEsol": 147.0, "LDA": 151.0, "HSE06": 165.0}, {"member": "La", "r²SCAN+rVV10": 198.0, "r²SCAN": 200.0, "PBEsol": 179.0, "LDA": 186.0, "HSE06": 198.0}, {"member": "Lu", "r²SCAN+rVV10": 156.0, "r²SCAN": 160.0, "PBEsol": 133.0, "LDA": 135.0, "HSE06": 156.0}, {"member": "Gd", "r²SCAN+rVV10": 179.0, "r²SCAN": 180.0, "PBEsol": 158.0, "LDA": 164.0, "HSE06": 177.0}, {"member": "In", "r²SCAN+rVV10": 206.0, "r²SCAN": 209.0, "PBEsol": 191.0, "LDA": 195.0, "HSE06": 209.0}, {"member": "Ga", "r²SCAN+rVV10": 217.0, "r²SCAN": 220.0, "PBEsol": 197.0, "LDA": 200.0, "HSE06": 217.0}], "agreement": {"margin": 1.5, "all methods": {"on_each_member's_sign": {"agree": 7, "disagree": 0}, "on_each_pair's_order": {"agree": 19, "disagree": 0, "too_close_to_tell": 2}}, "r²SCAN against r²SCAN+rVV10": {"on_each_member's_sign": {"agree": 7, "disagree": 0}, "on_each_pair's_order": {"agree": 20, "disagree": 0, "too_close_to_tell": 1}, "mean_difference": 2.43, "mean_absolute_difference_as_percent_of_the_mean_size": 1.3, "mean_absolute_difference_in_changes_between_members_as_percent_of_their_mean_size": 4.2}, "PBEsol against r²SCAN+rVV10": {"on_each_member's_sign": {"agree": 7, "disagree": 0}, "on_each_pair's_order": {"agree": 20, "disagree": 0, "too_close_to_tell": 1}, "mean_difference": -20.1, "mean_absolute_difference_as_percent_of_the_mean_size": 10.6, "mean_absolute_difference_in_changes_between_members_as_percent_of_their_mean_size": 10.9}, "LDA against r²SCAN+rVV10": {"on_each_member's_sign": {"agree": 7, "disagree": 0}, "on_each_pair's_order": {"agree": 19, "disagree": 0, "too_close_to_tell": 2}, "mean_difference": -15.9, "mean_absolute_difference_as_percent_of_the_mean_size": 8.4, "mean_absolute_difference_in_changes_between_members_as_percent_of_their_mean_size": 15.4}, "HSE06 against r²SCAN+rVV10": {"on_each_member's_sign": {"agree": 7, "disagree": 0}, "on_each_pair's_order": {"agree": 20, "disagree": 0, "too_close_to_tell": 1}, "mean_difference": -0.286, "mean_absolute_difference_as_percent_of_the_mean_size": 0.6, "mean_absolute_difference_in_changes_between_members_as_percent_of_their_mean_size": 7.7}}}]}